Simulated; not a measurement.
{"formula": "C8H7ClO", "space_group": "P2_12_12_1", "property": "orbital make-up of the electronic states", "method": {"name": "r²SCAN+rVV10, with Löwdin's projections of the states", "program": "our DFT code", "known_error": "In our tests on 61 crystals, our DFT code and VASP agreed within 0.05 eV on a centre and 1 point on a share nine times in ten, but another choice of orbitals often changes a share by 10 to 60% of itself, and typically moves a centre by 0.1 eV, or by 0.3 for an early metal's d and 0.7 for a metal's p."}, "notes": ["Our DFT code projects the states on free atoms' orbitals, made orthogonal by Löwdin's method, and our own script averages over energy, so counts and shares are approximate.", "A shell's centre is the mean energy of the middle 80% of its filled states, over all its element's atoms, and its marks are the means around their 10% and 90% points. Its count includes its share of the bonds, so a formally empty shell has one too.", "What a shell has below the lowest energy that is counted, as in the 2s bands of N, O and F, is left out, so its count can be short.", "Energies are from the valence-band top, and states are counted down to −12 eV. A shell may have gaps between its marks, so its centre is a mean and needn't be a level. Weight in a distant band can pull a mark far out, and the centre too.", "The shares of the highest filled and the lowest empty state are means over any states that are degenerate with them. Those within 0.3 eV can differ, since a flatter band nearby can outweigh that state.", "The rest of the states lies in shells that aren't named, such as most elements' outer s, or in no orbital, as between the atoms.", "The remaining notes are on the crystal's structure and ground state.", "In a crystal of molecules, the gap in r²SCAN+rVV10 was typically 35 to 45% narrower than by G₀W₀ in our tests."], "values": {"filled_shells": {"C 2p": {"electrons_per_atom": 2.8, "centre_eV": -4.59, "lower_mark_eV": -9.0, "upper_mark_eV": -0.9}, "H 1s": {"electrons_per_atom": 0.7, "centre_eV": -5.16, "lower_mark_eV": -9.3, "upper_mark_eV": -3.0}, "O 2p": {"electrons_per_atom": 4.6, "centre_eV": -2.98, "lower_mark_eV": -6.4, "upper_mark_eV": -0.2}, "Cl 3p": {"electrons_per_atom": 5.1, "centre_eV": -3.1, "lower_mark_eV": -6.5, "upper_mark_eV": -1.3}}, "shares_within_0.3_eV_of_the_valence_band_top_percent": {"O 2p": 68, "C 2p": 25, "H 1s": 2, "Cl 3p": 1, "the rest": 4}, "shares_within_0.3_eV_of_the_conduction_band_bottom_percent": {"C 2p": 73, "O 2p": 17, "H 1s": 4, "Cl 3p": 2, "the rest": 3}, "shares_of_the_highest_filled_state_percent": {"O 2p": 70, "C 2p": 24, "H 1s": 1, "Cl 3p": 1, "the rest": 4}, "shares_of_the_lowest_empty_state_percent": {"C 2p": 72, "O 2p": 18, "H 1s": 4, "Cl 3p": 2, "the rest": 3}}, "structure": {"cell": {"a": 3.851, "b": 9.248, "c": 19.352}, "sites": [["C", "4a", 0.0488, 0.123, 0.1358], ["C", "4a", 0.0409, 0.0148, 0.0236], ["C", "4a", 0.105, 0.6108, 0.2153], ["C", "4a", 0.1366, 0.3949, 0.451], ["C", "4a", 0.1268, 0.5032, 0.3373], ["C", "4a", 0.1321, 0.1295, 0.0661], ["C", "4a", 0.2202, 0.3901, 0.3816], ["C", "4a", 0.2214, 0.493, 0.263], ["H", "4a", 0.1237, 0.2126, 0.1687], ["H", "4a", 0.1732, 0.1299, 0.2801], ["H", "4a", 0.1376, 0.7011, 0.8609], ["H", "4a", 0.2098, 0.3081, 0.4856], ["H", "4a", 0.1704, 0.5818, 0.1624], ["H", "4a", 0.2329, 0.7126, 0.229], ["H", "4a", 0.2297, 0.7783, 0.5454], ["O", "4a", 0.1045, 0.6086, 0.7417], ["Cl", "4a", 0.153, 0.0198, 0.9368]], "relaxed_in": "r²SCAN+rVV10", "starting_structure": "a measured one from the Crystallography Open Database"}, "ground_state": {"method": "r²SCAN+rVV10", "program": "our DFT code", "energy_above_hull_meV_per_atom": 198, "magnetic_order": "none"}, "notes_on_the_results": {"notes": ["The remaining notes are on the crystal's structure and ground state.", "Its volume ends 7% smaller than in the measured structure from which it began. The calculation leaves out thermal and zero-point expansion."]}, "run_times": {"this_property": ["Our DFT code, r²SCAN+rVV10 single point with density of states (68 atoms, 63 k-points, 270-point k-mesh for the density of states): 2.4 min on 16 vCPUs (AMD EPYC)."]}}